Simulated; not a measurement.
{"formula": "Ca5Al2Sb6", "space_group": "Pbam", "property": "point defect", "of": {"defect": "Ge on Sb's site", "site": ["Sb", "4h", 0.0241, 0.4002, 0.5]}, "method": {"name": "HSE06 supercell at one k-point, with the atoms held where r²SCAN+rVV10 left them after a search in PBEsol, and corrected for its size", "program": "VASP 6.6.1, with our DFT code for the band gap and the permittivities, and pydefect 0.10.1 for the correction", "known_error": "Only two deep acceptors' levels were checked, which were 0.06 and 0.13 eV deeper than measured; it binds localised holes less deeply than our study in r²SCAN, by up to 2 eV in the widest gaps."}, "notes": ["Only the nearest neighbours are listed, so longer bonds may be left out."], "caution": "Some of these results are doubtful; see the notes after them.", "structure": {"cell": {"a": 12.033, "b": 14.018, "c": 4.456}, "sites": [["Ca", "2a", 0, 0, 0], ["Ca", "4g", 0.0922, 0.2477, 0], ["Ca", "4g", 0.1742, 0.513, 0], ["Al", "4h", 0.169, 0.7117, 0.5], ["Sb", "4g", 0.1612, 0.8212, 0], ["Sb", "4h", 0.0241, 0.4002, 0.5], ["Sb", "4h", 0.1562, 0.0939, 0.5]], "relaxed_in": "r²SCAN+rVV10", "starting_structure": "a calculated one from the Materials Project"}, "values": {"host_band_gap_eV": 0.63, "stable_charges": [0, -1], "further_charges_may_be_stable": true, "transition_levels": [{"charges": "0/-1", "above_valence_band_eV": 0.24, "below_conduction_band_eV": 0.39}]}, "ground_state": {"method": "r²SCAN+rVV10", "program": "our DFT code", "energy_above_hull_meV_per_atom": 0, "magnetic_order": "none"}, "notes_on_the_results": {"notes": ["Charges from +1 to −1 were calculated, in a supercell of 78 atoms whose images lie 12.0 Å apart. There, at one mean-value k-point, away from Γ, VASP relaxed ten defect structures with PBEsol, and then, with r²SCAN+rVV10, the best at each charge that the defect held. A relaxation stops, often at its first step in the second functional, once it is predicted to gain under 4 meV more in the first or 8 meV in the second, and that gain is counted. One that runs out of steps may have up to 50 meV left. The size correction (after Kumagai and Oba) uses a static permittivity of 15.3 to 18.9 by axis, from our DFT code's perturbation theory with r²SCAN. That functional gives this crystal a direct gap of only 0.39 eV, so the permittivity is a rough one, from a coarse k-mesh that avoids the points of high symmetry. Of three sites it is on the one that is lowest at a charge of −1, by 0.39 and 0.59 eV in PBEsol. Its other charges were started only there, and on another site its levels may differ.", "VASP then ran HSE06 on four of the defect's structures and on the perfect cell, with the atoms held. Those are the states that were stable in r²SCAN or might become so, and the hybrid hasn't tested any other charge. The valence-band top is the perfect cell's highest level, moved by r²SCAN's step from its k-point to the true top, and the gap of 0.6 eV is HSE06's by our DFT code. These values leave out spin–orbit coupling, which narrows the ground state's gap by 0.06 eV.", "As the Fermi level rises through the gap, the defect's charge goes from 0 to −1. (0/−1) lies 0.24 eV above the valence-band top and 0.39 eV below the conduction-band bottom. No positive state was found to be stable in the gap (but no starting structure put a second hole into the first one's distortion).", "Counting from the valence-band top, the study from r²SCAN+rVV10's energies, in the same gap, has (0/−1) at 0.24 eV. That study's energy at a charge of 0 isn't plain r²SCAN's, whose self-interaction tends to spread a carrier. The trapped hole's energy is taken from its orbital, as calculated in the same structure without that carrier.", "At a charge of −1, it has 1 Al at 2.61 Å, 1 Sb at 2.74 Å and 4 Ca at 3.06 to 3.17 Å, where Sb had 1 Al at 2.80 Å, 1 Sb at 2.86 Å and 4 Ca at 3.20 to 3.28 Å. At a charge of 0, with one unpaired electron and 33% of the atoms' spin on one Ge, it has 1 Al at 2.63 Å, 1 Sb at 2.69 Å and 4 Ca at 3.13 to 3.23 Å, where Sb had 1 Al at 2.80 Å, 1 Sb at 2.86 Å and 4 Ca at 3.20 to 3.28 Å.", "The remaining notes are on the crystal's structure and ground state.", "The ground state's band edges weren't searched for again with spin–orbit coupling, so its gap with that may be too wide.", "In r²SCAN+rVV10, a gap as narrow as this crystal's is often half the real one, or less."]}, "run_times": {"this_property": ["Our DFT code, r²SCAN single point, 2 runs (26 atoms): 22 s (12 k-points) and 56 s (81 k-points) on 4 vCPUs (Intel Xeon).", "Our DFT code, r²SCAN single point with band energies (26 atoms, 40 k-points, bands at 71 k-points): 4 s on one H100 GPU.", "Our DFT code, r²SCAN single point with band energies, 2 runs (26 atoms, 40 k-points): 28 s (bands at 12 k-points) and 73 s (bands at 7 k-points) on 4 vCPUs.", "Our DFT code, HSE06 single point with band energies (26 atoms, 12 k-points, bands at 2 k-points): 4.8 min on 32 vCPUs (Intel Xeon).", "Our DFT code, r²SCAN single point with band energies (26 atoms, 32 k-points, bands at 4 k-points): 11 s on 16 vCPUs (Intel Xeon).", "Our DFT code, r²SCAN DFPT permittivity and Born charges with their ground state (26 atoms, 12 k-points): 5.2 min on 16 vCPUs (AMD EPYC).", "Our DFT code, r²SCAN DFPT Γ-point phonons with their ground state (26 atoms, 12 k-points): 36 min on 16 vCPUs (Intel Xeon).", "pydefect, finite-size charge corrections, 16 runs: 2 to 4 s each on 4 vCPUs (AMD EPYC), summing to 47 s.", "Its runs, timed or not, include those on the perfect crystal, and the semilocal search for the defect's structures."]}}